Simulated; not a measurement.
{"material": "Mo(110) on Zr-ended Zr₂SnC(0001) (211 MAX structure)", "family": "metal films on conducting carbides and nitrides", "design": {"metal": "Mo(110)", "substrate": "Zr2SnC(0001):Zr"}, "interface": "Mo(110) on Zr-ended Zr₂SnC(0001) (211 MAX structure)", "metal_structure": "bcc", "model": "A clean film on a clean face, at 0 K. It is strained to a common cell with at least six of its atoms to a layer, and never to a smaller one or a multiple of that, even where the two lattices match, so it usually meets the face at many different sites. The work of adhesion is the work to part them, or twice the metal's surface energy if that is less. The contact angle follows from it by the Young–Dupré equation.", "method": "r²SCAN+rVV10 with PAW at 450 eV, in the DFT code. The learned potential PET-MAD searched for the face's reconstruction and the film's placing, and DFT relaxed the lowest that it found, with the ceramic's lower half held and the film's outer layers rigid. There is no dipole correction. Each material's crystal and surface energy, and an insulator's band edges, were calculated once beforehand, and aren't among this design's timed runs.", "check_against_measurements": {"summary": "The work of adhesion was compared with published wetting, mostly read at second hand (Samsonov 1980, Xiao 1996, Nicholas 1998, Frage 2002, and others). Nearly all is of liquid drops, whose works were divided by 0.78, the median ratio of the liquids' measured tensions to the calculated surface energies. Only six pairs on these crystals were scored, too few for a verdict. Changes between Ag, Cu, Co and Ni on TiN were 0.89 J/m² off, against 1.68 for predicting none. The one change of substrate was 2.7 J/m² off, against a single doubtful angle for Co on ZrN, so the least change is supported only for a change of metal. On TiN and TiC, Ag, Cu, Co and Sn came out 0.5 to 1.2 J/m² too high. Pairs that reacted in the laboratory or were disputed were left out, though some are allowed here, such as Co on TiC. The angle was not scored, and the height is unchecked. Those six are all on the rock salt structure. Two that were found later, Cu on Mo₂C and Ag on Ti₂SnC, were missed by 0.1 and 0.2 J/m². The second was calculated to wet fully, so its value is just twice silver's surface energy. The other structures are unchecked, as are films of Sb, Bi and compounds.", "properties": {"work of adhesion": {"bar": "missed, with an error in a change of 1.30 J/m² where at most 0.45 was allowed, on 4 independent changes where 8 were needed", "least_change_taken_as_resolved": "1.5 J/m²"}}}, "warnings": ["This face's ending names its highest atoms, or an ionic crystal's highest cation, which needn't make up its whole outer plane."], "work_of_adhesion_J_per_m2": 4.39, "work_to_part_J_per_m2": 4.39, "work_to_part_before_sides_relax_J_per_m2": 4.57, "work_to_part_by_PET_MAD_J_per_m2": 4.01, "given_back_as_sides_relax_J_per_m2": {"film": 0.12, "ceramic": 0.05}, "contact_angle_degrees": 72, "metal_surface_energy_J_per_m2": 3.37, "ceramic_surface_energy_mean_of_both_faces_J_per_m2": 2.14, "first_layer_above_highest_ceramic_atom_angstrom": 2.55, "first_layer_to_nearest_ceramic_atom": {"Mo–Sn": {"least_angstrom": 7.6, "mean_angstrom": 7.63, "film_atoms": 11, "film_atoms_near_the_least": 11, "near_means_within_angstrom": 0.35}, "Mo–Zr": {"least_angstrom": 2.77, "mean_angstrom": 2.92, "film_atoms": 11, "film_atoms_near_the_least": 10, "near_means_within_angstrom": 0.35}, "Mo–C": {"least_angstrom": 3.87, "mean_angstrom": 4.06, "film_atoms": 11, "film_atoms_near_the_least": 10, "near_means_within_angstrom": 0.35}}, "in_the_top_angstrom_of_a_cell_of_the_bare_face": "1 Zr", "area_angstrom2": 78.5, "film_principal_strains": [0.0434, -0.0215], "angle_as_laid_between_film_shortest_in_plane_bond_and_face_shortest_repeat_degrees": 10.9, "k_mesh": [4, 2, 1], "crystals": ["Zr₂SnC is indexed in P63/mmc, with a = 3.366 Å, c = 14.620 Å, as DFT relaxed it. It started from the Materials Project's entry mp-4613, which PET-MAD relaxed first."], "structure_relaxed_by_PET_MAD": {"cell_angstrom": [[-3.366, 5.829, 0.0], [-10.097, -5.829, 0.0], [0.0, 0.0, 32.677]], "elements": ["Sn", "Sn", "Sn", "Sn", "Sn", "Sn", "Sn", "Sn", "Zr", "Zr", "Zr", "Zr", "Zr", "Zr", "Zr", "Zr", "C", "C", "C", "C", "C", "C", "C", "C", "Zr", "Zr", "Zr", "Zr", "Zr", "Zr", "Zr", "Zr", "Sn", "Sn", "Sn", "Sn", "Sn", "Sn", "Sn", "Sn", "Zr", "Zr", "Zr", "Zr", "Zr", "Zr", "Zr", "Zr", "C", "C", "C", "C", "C", "C", "C", "C", "Zr", "Zr", "Zr", "Zr", "Zr", "Zr", "Zr", "Zr", "Mo", "Mo", "Mo", "Mo", "Mo", "Mo", "Mo", "Mo", "Mo", "Mo", "Mo", "Mo", "Mo", "Mo", "Mo", "Mo", "Mo", "Mo", "Mo", "Mo", "Mo", "Mo", "Mo", "Mo", "Mo", "Mo", "Mo", "Mo", "Mo", "Mo", "Mo", "Mo", "Mo", "Mo", "Mo", "Mo", "Mo", "Mo", "Mo", "Mo", "Mo", "Mo", "Mo", "Mo"], "positions_angstrom": [[-8.414, -0.97, 5.5], [-11.78, -0.97, 5.5], [-3.366, 1.944, 5.5], [-6.731, 1.944, 5.5], [-6.731, -3.885, 5.5], [-10.097, -3.885, 5.5], [-1.683, -0.97, 5.5], [-5.049, -0.97, 5.5], [-6.731, -1.944, 8.073], [-10.096, -1.944, 8.073], [-1.683, 0.971, 8.073], [-5.048, 0.971, 8.073], [-8.414, 0.971, 8.073], [-11.779, 0.971, 8.073], [-3.365, 3.886, 8.073], [-6.731, 3.886, 8.073], [-5.048, -2.914, 9.316], [-8.414, -2.914, 9.316], [-0.0, 0.0, 9.316], [-3.366, 0.0, 9.316], [-6.731, 0.0, 9.316], [-10.097, 0.0, 9.316], [-1.683, 2.915, 9.316], [-5.048, 2.915, 9.316], [-8.414, -0.972, 10.563], [-11.779, -0.972, 10.563], [-3.366, 1.943, 10.563], [-6.731, 1.943, 10.563], [-6.731, -3.886, 10.563], [-10.096, -3.886, 10.563], [-1.683, -0.972, 10.563], [-5.048, -0.972, 10.563], [-6.726, -1.952, 12.989], [-10.102, -1.96, 12.993], [-1.69, 0.972, 13.0], [-5.047, 0.968, 12.993], [-8.416, 0.957, 12.985], [-8.422, -4.87, 12.994], [-3.377, 3.885, 12.997], [-3.363, -1.944, 12.992], [-8.436, -0.984, 15.419], [-11.801, -0.984, 15.44], [-3.39, 1.952, 15.446], [-6.758, 1.949, 15.423], [-10.111, 1.944, 15.42], [-10.11, -3.892, 15.445], [-5.071, 4.876, 15.447], [-5.063, -0.954, 15.427], [-8.444, 2.914, 16.62], [-8.412, -2.917, 16.629], [-3.371, 5.82, 16.66], [-3.389, 0.023, 16.657], [-6.758, 0.01, 16.61], [-10.118, -0.022, 16.612], [-1.703, 2.914, 16.646], [-5.1, 2.92, 16.639], [-6.724, -1.897, 17.948], [-10.091, -1.962, 17.973], [-1.667, 1.009, 17.966], [-5.104, 0.975, 17.984], [-8.476, 0.936, 17.932], [-11.743, 0.975, 17.937], [-3.428, 3.845, 17.948], [-6.817, 3.908, 17.931], [-10.262, -0.166, 20.508], [-12.549, 1.357, 20.576], [-13.247, -1.24, 20.604], [-14.642, 2.922, 20.526], [-15.584, 0.101, 20.579], [-16.302, -2.508, 20.583], [-17.504, 1.814, 20.534], [-18.541, -0.946, 20.494], [-19.469, -3.487, 20.48], [-20.583, 0.756, 20.485], [-11.573, 3.963, 20.472], [-8.756, 0.25, 22.706], [-10.906, 1.839, 22.736], [-11.818, -0.809, 22.732], [-13.043, 3.472, 22.709], [-13.968, 0.799, 22.749], [-14.866, -1.924, 22.762], [-16.098, 2.342, 22.707], [-17.019, -0.329, 22.722], [-17.931, -2.97, 22.738], [-19.154, 1.22, 22.715], [-20.08, -1.386, 22.697], [-10.293, -0.301, 24.954], [-12.435, 1.289, 24.954], [-13.353, -1.361, 24.954], [-14.576, 2.878, 24.954], [-15.494, 0.229, 24.954], [-16.412, -2.421, 24.954], [-17.636, 1.818, 24.954], [-18.554, -0.831, 24.954], [-19.472, -3.481, 24.954], [-20.696, 0.759, 24.954], [-11.517, 3.938, 24.954], [-8.763, 0.229, 27.177], [-10.905, 1.818, 27.177], [-11.823, -0.831, 27.177], [-13.047, 3.408, 27.177], [-13.965, 0.759, 27.177], [-14.882, -1.891, 27.177], [-16.106, 2.348, 27.177], [-17.024, -0.301, 27.177], [-17.942, -2.951, 27.177], [-19.166, 1.288, 27.177], [-20.084, -1.361, 27.177]]}, "structure_relaxed_by_DFT": {"cell_angstrom": [[-3.366, 5.829, 0.0], [-10.097, -5.829, 0.0], [0.0, 0.0, 32.677]], "elements": ["Sn", "Sn", "Sn", "Sn", "Sn", "Sn", "Sn", "Sn", "Zr", "Zr", "Zr", "Zr", "Zr", "Zr", "Zr", "Zr", "C", "C", "C", "C", "C", "C", "C", "C", "Zr", "Zr", "Zr", "Zr", "Zr", "Zr", "Zr", "Zr", "Sn", "Sn", "Sn", "Sn", "Sn", "Sn", "Sn", "Sn", "Zr", "Zr", "Zr", "Zr", "Zr", "Zr", "Zr", "Zr", "C", "C", "C", "C", "C", "C", "C", "C", "Zr", "Zr", "Zr", "Zr", "Zr", "Zr", "Zr", "Zr", "Mo", "Mo", "Mo", "Mo", "Mo", "Mo", "Mo", "Mo", "Mo", "Mo", "Mo", "Mo", "Mo", "Mo", "Mo", "Mo", "Mo", "Mo", "Mo", "Mo", "Mo", "Mo", "Mo", "Mo", "Mo", "Mo", "Mo", "Mo", "Mo", "Mo", "Mo", "Mo", "Mo", "Mo", "Mo", "Mo", "Mo", "Mo", "Mo", "Mo", "Mo", "Mo", "Mo", "Mo"], "positions_angstrom": [[-8.414, -0.97, 5.5], [-11.78, -0.97, 5.5], [-3.366, 1.944, 5.5], [-6.731, 1.944, 5.5], [-6.731, -3.885, 5.5], [-10.097, -3.885, 5.5], [-1.683, -0.97, 5.5], [-5.049, -0.97, 5.5], [-6.731, -1.944, 8.073], [-10.096, -1.944, 8.073], [-1.683, 0.971, 8.073], [-5.048, 0.971, 8.073], [-8.414, 0.971, 8.073], [-11.779, 0.971, 8.073], [-3.365, 3.886, 8.073], [-6.731, 3.886, 8.073], [-5.048, -2.914, 9.316], [-8.414, -2.914, 9.316], [-0.0, 0.0, 9.316], [-3.366, 0.0, 9.316], [-6.731, 0.0, 9.316], [-10.097, 0.0, 9.316], [-1.683, 2.915, 9.316], [-5.048, 2.915, 9.316], [-8.414, -0.972, 10.563], [-11.779, -0.972, 10.563], [-3.366, 1.943, 10.563], [-6.731, 1.943, 10.563], [-6.731, -3.886, 10.563], [-10.096, -3.886, 10.563], [-1.683, -0.972, 10.563], [-5.048, -0.972, 10.563], [-6.712, -1.954, 12.967], [-10.089, -1.964, 12.971], [-1.68, 0.965, 12.979], [-5.038, 0.965, 12.971], [-8.4, 0.959, 12.964], [-8.404, -4.873, 12.971], [-3.366, 3.879, 12.976], [-3.35, -1.945, 12.974], [-8.417, -0.989, 15.378], [-11.779, -0.989, 15.397], [-3.373, 1.937, 15.402], [-6.742, 1.942, 15.38], [-10.089, 1.941, 15.378], [-10.086, -3.904, 15.4], [-5.049, 4.864, 15.403], [-5.042, -0.962, 15.384], [-8.428, 2.907, 16.605], [-8.382, -2.914, 16.598], [-3.346, 5.81, 16.633], [-3.369, 0.012, 16.629], [-6.74, 0.009, 16.586], [-10.092, -0.027, 16.596], [-1.677, 2.907, 16.621], [-5.082, 2.909, 16.62], [-6.704, -1.897, 17.914], [-10.058, -1.981, 17.918], [-1.638, 0.991, 17.91], [-5.09, 0.968, 17.936], [-8.452, 0.929, 17.904], [-11.709, 0.986, 17.897], [-3.395, 3.841, 17.894], [-6.795, 3.893, 17.889], [-10.294, -0.204, 20.452], [-12.561, 1.356, 20.518], [-13.287, -1.26, 20.555], [-14.643, 2.934, 20.478], [-15.573, 0.128, 20.525], [-16.315, -2.484, 20.543], [-17.501, 1.831, 20.487], [-18.521, -0.913, 20.448], [-19.491, -3.487, 20.426], [-20.571, 0.749, 20.45], [-11.57, 3.979, 20.433], [-8.758, 0.245, 22.657], [-10.894, 1.846, 22.684], [-11.817, -0.807, 22.689], [-13.034, 3.454, 22.667], [-13.951, 0.802, 22.692], [-14.873, -1.905, 22.704], [-16.098, 2.352, 22.671], [-17.012, -0.3, 22.685], [-17.928, -2.96, 22.692], [-19.165, 1.25, 22.672], [-20.073, -1.367, 22.655], [-10.284, -0.293, 24.877], [-12.425, 1.297, 24.877], [-13.343, -1.353, 24.877], [-14.567, 2.886, 24.877], [-15.485, 0.237, 24.877], [-16.403, -2.413, 24.877], [-17.627, 1.827, 24.877], [-18.544, -0.823, 24.877], [-19.462, -3.473, 24.877], [-20.686, 0.767, 24.877], [-11.507, 3.946, 24.877], [-8.754, 0.237, 27.1], [-10.896, 1.827, 27.1], [-11.813, -0.823, 27.1], [-13.037, 3.416, 27.1], [-13.955, 0.767, 27.1], [-14.873, -1.883, 27.1], [-16.097, 2.356, 27.1], [-17.015, -0.293, 27.1], [-17.932, -2.943, 27.1], [-19.156, 1.297, 27.1], [-20.074, -1.353, 27.1]]}, "notes_on_the_results": {"warnings": ["The ceramic itself would cleave for less than the work of adhesion, at 4.29 J/m²."]}, "run_times": ["search of a film's placings with PET-MAD (108 atoms): 31 s on 16 vCPUs (Intel Xeon).", "r²SCAN+rVV10 relaxation of a slab, 5 runs (44 to 108 atoms): 105 to 363 s each on 16 vCPUs (AMD EPYC, Intel Xeon)."]}